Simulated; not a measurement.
{"formula": "InAlAs2", "space_group": "P-4m2", "property": "Raman spectrum", "method": {"name": "harmonic modes at Γ, from force constants by displacements in r²SCAN+rVV10, and Born charges and Raman tensors by perturbation theory in r²SCAN, with Placzek's formula for a powder's areas at 532 nm and 300 K, off resonance", "program": "The DFT code, with our own scripts for the modes, their symmetries and their areas", "known_error": "In our tests on 40 insulators, half of 110 measured Raman lines were met within 1.4%, and nine in ten within 7%; the line of largest area was the one that is measured strongest in 8 of 10 crystals (whose spectra we took from memory), and no efficiency was set against a measured one."}, "notes": ["Strongest means of largest area. Widths aren't calculated, and a narrow line may stand taller.", "Only a few kinds of bond are examined in naming a mode's motion, so it may also stretch others.", "The remaining notes are on the crystal's structure and ground state.", "The gap in r²SCAN+rVV10 is typically 20 to 30% too narrow, by our tests."], "caution": "Some of these results are doubtful; see the notes after them.", "values": {"lines_allowed_by_symmetry": 6, "strongest_line_cm-1": 75, "strongest_line_percent_of_area": 37, "strongest_line_efficiency_1e-9_per_cm_per_sr": 1700, "total_efficiency_1e-9_per_cm_per_sr": 4700, "lines": [{"frequency_cm-1": 75, "symmetry": "E", "area_percent_of_strongest": 100, "kinetic_energy_and_motion": "As 55%, In 28%, Al 18%"}, {"frequency_cm-1": 208, "symmetry": "A1", "area_percent_of_strongest": 59, "kinetic_energy_and_motion": "As 100%"}, {"frequency_cm-1": 208, "symmetry": "B2", "area_percent_of_strongest": 27, "kinetic_energy_and_motion": "In 60%, As 37%; stretches In–As"}, {"frequency_cm-1": 219, "symmetry": "E", "area_percent_of_strongest": 60, "kinetic_energy_and_motion": "As 67%, In 33%; stretches In–As"}, {"frequency_cm-1": 340, "symmetry": "E", "area_percent_of_strongest": 18, "kinetic_energy_and_motion": "Al 73%, As 27%; stretches Al–As"}, {"frequency_cm-1": 354, "symmetry": "B2", "area_percent_of_strongest": 8, "kinetic_energy_and_motion": "Al 88%; stretches Al–As"}], "optical_modes_by_where_symmetry_allows_them": {"Raman": "A1", "Raman and infrared": "2B2 + 3E"}, "mean_electronic_permittivity": 9.79}, "structure": {"cell": {"a": 4.144, "c": 5.875}, "sites": [["In", "1a", 0, 0, 0], ["Al", "1c", 0.5, 0.5, 0.5], ["As", "2g", 0, 0.5, 0.2714]], "relaxed_in": "r²SCAN+rVV10", "starting_structure": "a calculated one, made by putting other elements into a structure from the Materials Project or the Crystallography Open Database and relaxing it with the learned potential PET-OMat"}, "ground_state": {"method": "r²SCAN+rVV10", "program": "dft", "energy_above_hull_meV_per_atom": 12, "magnetic_order": "none"}, "notes_on_the_results": {"notes": ["With a least direct gap of only 1.24 eV in r²SCAN+rVV10, the Raman strengths are rough, and in our test a gap of 1.2 eV gave ZnO the wrong strongest line. They grow fast as a gap narrows, so any error in the gap shows in them, and a laser of 2.33 eV that is near the real gap, or above it, gives other strengths, by resonance.", "Polar modes are given at their transverse frequencies, with only the Raman area that is scattered within about 15 cm⁻¹ of those. Their longitudinal and oblique waves scatter at other frequencies, up to 371 cm⁻¹, and are left out of the lines, the total and the shares.", "A separate calculation of its harmonic spectrum, by frozen waves, found no imaginary mode at its own wavevectors.", "The remaining notes are on the crystal's structure and ground state.", "Another structure of this formula, one from Alexandria in space group I-42d, lies 12 meV per atom below the crystal."]}, "run_times": {"this_property": ["r²SCAN+rVV10 finite-difference Γ-point phonons with their ground state (4 atoms, 216 k-points): 14 s on 16 vCPUs (AMD EPYC).", "r²SCAN DFPT permittivity and Born charges with their ground state (4 atoms, 216 k-points, 1,000-point k-mesh for the density and further k-points of its own for the field's response): 91 s on 4 vCPUs (AMD EPYC).", "r²SCAN DFPT Raman tensors and χ⁽²⁾ with their ground state (4 atoms, 144 k-points, 2,475-point k-mesh for the density and further k-points of its own for the field's response): 3.1 min on 16 vCPUs (AMD EPYC).", "Together these used 60 vCPU-minutes."]}}